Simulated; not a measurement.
{"material": "amorphous Hf₀.₉Ba₀.₁O₁.₉ on Si", "family": "amorphous insulators on silicon, germanium and other cubic channels", "design": {"channel": "Si", "host": "Hf", "guest": "Ba", "share": 0.1, "nitrogen": 0}, "what": "band alignment of amorphous Hf₀.₉Ba₀.₁O₁.₉ and Si(001), as the mean of 10 stacks", "method": "A stack is periodic, with two abrupt interfaces on Si(001), and has no native oxide, interlayer, hydrogen or fixed charge. The insulator has just enough extra anions to take the electrons of the faces' cut bonds. The insulator was melted and quenched between the faces by the learned potential PET-MAD, with every mass set to 25 u, under restraints that keep the channel whole, its back bonds free of anions, the anions apart and the film unpolarised. Then r²SCAN relaxed it for up to about eight steps at one k-point, with the channel's inner planes held, and lined up the two sides by the potentials at their atoms. The insulator's edges are medians over 6 cells of the glass alone, which PET-MAD quenched and r²SCAN relaxed. They are from PBE0 with 1/ε∞ of exact exchange, in one snapshot of PET-MAD's zero-point and 300 K vibrations. The channel's edges are HSE06's at r²SCAN's lattice, with the valence edge raised as spin–orbit coupling raises r²SCAN's. The code is our DFT code, but for the channel's lattice and spin–orbit shift and the glass's ε∞, which are VASP's. The optical permittivity is from r²SCAN in VASP.", "check_against_measurements": {"summary": "This method failed its check, against internal photoemission from one group on 12 channels and photoemission from seven groups on silicon. Between channels, a change in the insulator's conduction edge over the channel's valence edge was 0.68 eV off (root mean square), where 0.5 was allowed and predicting no change gives 0.70. A change of insulator was 0.69 eV off for electrons, against 0.64, and 0.87 for holes, against 0.92. Without silica, both were about twice as far off as predicting no change. Against internal photoemission, the conduction edges of insulators other than silica lay 0.5 eV too low on silicon, on average, and 0.5 eV too high on germanium. Barriers for holes were 0.7 eV too high on average, and Al₂O₃'s and HfO₂'s on silicon 0.9 to 2.3 eV too high. Nine of the alloy channels weren't compared, SiGe among them. The channel's gap, which the barrier for electrons subtracts, is unchecked, as are the density, the permittivity and the bonds.", "properties": {}}, "caveats": ["The potential feels no long-range field, and it sets where the ions near the interface end up, and so the interface's dipole. Melting eight pairs again in r²SCAN moved their mean barriers by up to 0.7 eV, and the standard errors leave that out.", "A stack has a gap if r²SCAN gives it over 0.3 eV at its one k-point. The others are averaged in, and the mean is unsound if they are the majority.", "By our own rule, a cell is partly crystallised if its cations' strongest Bragg peak is over half a perfect crystal's. Glassy ones have 0.15 to 0.4 of it, and some lie between.", "The hybrid's gaps of these glasses can miss those of real films by about 2 eV either way. Silica's is 9.9 eV against a measured 8.9 (Afanas'ev and Stesmans, 2000)."], "against_photoemission": "This very pair wasn't compared. In the check's HfO₂ on Si, the insulator's conduction edge over the channel's valence edge is 0.65 eV below the median of 3 series of measurements (whose values span 0.1 eV), and the barrier for holes is 1.12 eV above the median of 6 series of measurements (whose values span 0.6 eV). In the check's Hf₀.₉Si₀.₁O₂ on Si, the insulator's conduction edge over the channel's valence edge is 0.25 eV below one group's measured value, and the barrier for holes is 0.63 eV above one group's measured value. This design may miss by another amount.", "percent_of_stacks_with_a_gap": 100.0, "channel_gap_ev": 1.117, "values": {"electron_barrier_ev": 1.687, "hole_barrier_ev": 3.251, "insulator_gap_ev": 6.055, "density_g_cm3": 8.517, "optical_permittivity": 3.984}, "standard_errors_of_sampling": {"electron_barrier_ev": 0.123, "hole_barrier_ev": 0.11, "insulator_gap_ev": 0.083, "density_g_cm3": 0.056, "optical_permittivity": 0.032}, "standard_deviation_between_stacks_ev": 0.328, "with_the_glass_edges_from": {"r2scan": {"electron_barrier_ev": 1.184, "hole_barrier_ev": 2.312}, "hse06": {"electron_barrier_ev": 1.543, "hole_barrier_ev": 3.015}, "dielectric_dependent_pbe0_at_rest": {"electron_barrier_ev": 1.897, "hole_barrier_ev": 3.391}}, "partly_crystallised_but_counted_with_the_rest": {"stacks": "0 of 10", "cells_of_the_glass": "0 of 6"}, "definitions": "The barrier for holes is the channel's valence edge less the insulator's, and that for electrons is the insulator's conduction edge less the channel's. By our own rule, the glass's valence edge passes over one filled level for every 20 anions, which in oxides usually puts it 0.2 to 0.7 eV under the highest, and with nitrogen can put it further. Its conduction edge passes over up to as many empty levels that are spread over fewer than ten atoms.", "run_times": ["r²SCAN and HSE06 on the channel's crystal in our DFT code (8 atoms): 26 s on 16 vCPUs (Intel Xeon).", "melt, quench and vibrations of the glass with PET-MAD, 6 runs (99 atoms): 970 to 2,578 s each on 4 vCPUs (AMD EPYC, Intel Xeon).", "r²SCAN relaxation of the glass in our DFT code, 6 runs (99 atoms): 268 to 733 s each on 16 vCPUs (Intel Xeon).", "levels of the glass in our DFT code, once with HSE06 and twice with dielectric-dependent PBE0, 6 runs (99 atoms): 452 to 945 s each on 16 vCPUs (AMD EPYC, Intel Xeon).", "melt and quench of the insulator on the channel with PET-MAD, 10 runs (214 atoms): 519 to 1,431 s each on 16 vCPUs (AMD EPYC, Intel Xeon).", "r²SCAN relaxation of the stack in our DFT code, 10 runs (214 atoms): 172 to 521 s each on 16 vCPUs (AMD EPYC, Intel Xeon)."]}